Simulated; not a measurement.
{"series": "Cu adatoms on faces of Ta", "what_changes": "the face", "about": "These values are gathered from the members' own records, and the series may have further members that aren't given here. A pair of members is compared in the methods that have both. The methods disagree on it if two put it in opposite orders, each by more than any stated margin, and it's otherwise too close to tell if one is within that margin. Signs are counted likewise. A percentage is null where the mean size is within the margin. Agreement between methods doesn't show that they're right.", "quantities": [{"quantity": "barrier for hopping, in the easiest direction, in eV", "methods_and_checks": ["Plane-wave PAW in the DFT code. Sites and paths were searched on a learned potential that was corrected to each member's first method, and were converged in every semilocal one, while any hybrid's values are single points. A barrier for hopping is the highest saddle on the lowest route that was found from the adatom's lowest site to a copy of it, less that site's energy. On flat faces, mostly of metals, r²SCAN+rVV10's barriers have a median error of 26% against 87 measurements, which misses our mark of 20%."], "members": [{"member": "Ta(100)", "r²SCAN+rVV10": 0.747, "PBEsol": 0.752, "RPBE": 0.534}, {"member": "Ta(110)", "r²SCAN+rVV10": 0.317, "PBEsol": 0.341, "RPBE": 0.285}], "agreement": {"margin": 0.02, "all methods": {"on_each_member's_sign": {"agree": 2, "disagree": 0}, "on_each_pair's_order": {"agree": 1, "disagree": 0}}, "PBEsol against r²SCAN+rVV10": {"on_each_member's_sign": {"agree": 2, "disagree": 0}, "on_each_pair's_order": {"agree": 1, "disagree": 0}, "mean_difference": 0.0145, "mean_absolute_difference_as_percent_of_the_mean_size": 2.7, "mean_absolute_difference_in_changes_between_members_as_percent_of_their_mean_size": 4.4}, "RPBE against r²SCAN+rVV10": {"on_each_member's_sign": {"agree": 2, "disagree": 0}, "on_each_pair's_order": {"agree": 1, "disagree": 0}, "mean_difference": -0.122, "mean_absolute_difference_as_percent_of_the_mean_size": 23.0, "mean_absolute_difference_in_changes_between_members_as_percent_of_their_mean_size": 42.1}}}, {"quantity": "adsorption energy, in eV", "methods_and_checks": ["Plane-wave PAW in the DFT code. Sites and paths were searched on a learned potential that was corrected to each member's first method, and were converged in every semilocal one, while any hybrid's values are single points. An adsorption energy is from the clean slab and the free atom, and is negative where the atom binds. Against 26 measured adsorption energies of metal atoms, nearly all on metals, r²SCAN+rVV10's median error is 26% (0.53 eV; always guessing the measured median gives 15%), and it binds too strongly in 21. That misses our mark of 10%."], "members": [{"member": "Ta(100)", "r²SCAN+rVV10": -4.004, "PBEsol": -3.992, "RPBE": -3.141}, {"member": "Ta(110)", "r²SCAN+rVV10": -4.114, "PBEsol": -4.018, "RPBE": -3.279}], "agreement": {"margin": 0.02, "all methods": {"on_each_member's_sign": {"agree": 2, "disagree": 0}, "on_each_pair's_order": {"agree": 1, "disagree": 0}}, "PBEsol against r²SCAN+rVV10": {"on_each_member's_sign": {"agree": 2, "disagree": 0}, "on_each_pair's_order": {"agree": 1, "disagree": 0}, "mean_difference": 0.054, "mean_absolute_difference_as_percent_of_the_mean_size": 1.3, "mean_absolute_difference_in_changes_between_members_as_percent_of_their_mean_size": 76.4}, "RPBE against r²SCAN+rVV10": {"on_each_member's_sign": {"agree": 2, "disagree": 0}, "on_each_pair's_order": {"agree": 1, "disagree": 0}, "mean_difference": 0.849, "mean_absolute_difference_as_percent_of_the_mean_size": 20.9, "mean_absolute_difference_in_changes_between_members_as_percent_of_their_mean_size": 25.5}}}]}